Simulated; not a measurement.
{"formula": "BaAu2SiSe3S", "space_group": "P1", "property": "band gap under pressure", "method": {"name": "r²SCAN+rVV10, from cells of slightly less and more volume with the shape and atoms relaxed, at 0 K", "program": "dft", "known_error": "In our tests of r²SCAN on nine mostly stiff crystals without moments, the gap's dE/d ln V was on average 1.0 eV from the measured one and its dE/dP 7 meV per GPa, though a soft crystal's error per GPa can be many times that."}, "notes": ["The slopes leave out spin–orbit coupling, which can change them."], "caution": "The crystal's structure or ground state is in some doubt; see the notes after the results.", "values": {"gap_slope_with_pressure_meV_per_GPa": -159, "gap_slope_with_log_volume_eV": 5.3, "least_direct_gap_slope_with_log_volume_eV": 5.76, "hydrostatic_bulk_modulus_GPa": 33.3}, "structure": {"cell": {"a": 6.518, "b": 6.527, "c": 6.517, "alpha": 74.21, "beta": 60.23, "gamma": 60.78}, "sites": [["Ba", "1a", 0, 0, 0], ["Au", "1a", 0.1731, 0.3166, 0.3244], ["Au", "1a", 0.8344, 0.6671, 0.6837], ["Si", "1a", 0.4877, 0.5002, 0.5113], ["Se", "1a", 0.4648, 0.5118, 0.1677], ["Se", "1a", 0.5375, 0.8301, 0.4942], ["Se", "1a", 0.8411, 0.1634, 0.5232], ["S", "1a", 0.1521, 0.4924, 0.8264]], "relaxed_in": "r²SCAN+rVV10", "starting_structure": "a calculated one from the Open Quantum Materials Database"}, "ground_state": {"method": "r²SCAN+rVV10", "program": "dft", "energy_above_hull_meV_per_atom": 46, "band_gap_eV": 0.97, "band_gap_with_spin_orbit_eV": 0.93, "magnetic_order": "none"}, "notes_on_the_results": {"notes": ["With 2% less and more volume (steps of 0.02 in ln V), and the shape and atoms relaxed, the pressure changes by +0.70 and −0.63 GPa, which is a bulk modulus of 33.3 GPa. Each 1% of volume changes a by 0.05%, b by 0.39% and c by 0.36%, and the angles too.", "The r²SCAN+rVV10 gap changes by −108 meV when squeezed and by +104 meV when stretched, so dE/d ln V is 5.30 eV and dE/dP is −159.2 meV per GPa.", "The least direct gap changes by −118 meV when squeezed and by +113 meV when stretched, so its dE/d ln V is 5.76 eV and its dE/dP is −173.1 meV per GPa.", "The remaining notes are on the crystal's structure and ground state.", "At its size, the gap in r²SCAN+rVV10 is typically 20 to 40% too narrow, by our tests, and can be under half the real one."]}, "run_times": {"this_property": ["r²SCAN+rVV10 relaxation in a fixed cell, 9 runs (8 atoms, 6×6×6 k-mesh): from 26 s (2 steps) to 56 s (5 steps) on 16 vCPUs (AMD EPYC), summing to 6.4 min.", "r²SCAN+rVV10 single point with band energies, 3 runs (8 atoms, bands at 106 k-points): from 18 s (4×4×4 k-mesh) to 23 s (5×5×5 k-mesh) on 16 vCPUs (AMD EPYC), summing to 63 s.", "Together these used 2.0 vCPU-hours."]}}